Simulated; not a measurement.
{"step": "MoO2Br2* + H* → MoO2Br* + HBr*", "covered_by": "H*, 12 in the cell, or 10.8 a nm²", "face": "Mo(321)", "about": "Part of a network of reactions for the thermal atomic layer deposition of Mo on itself. The slab was cut from the crystal at rev-vdW-DF2's lattice (a = 3.149 Å), and is 8.2 Å thick, with its lowest 45% of atoms held. It has narrow (110) terraces, between close-packed steps. In rev-vdW-DF2's tests of this slab with Cl, CO and an adatom, a finer k-mesh than the energies' moved an energy of adsorption by up to 0.02 eV (0.9%), a wider cell (where the site was the same) by 0.010 eV (0.5%), and more held layers by 0.007 eV (0.4%), where the percentages are of those energies' mean size.", "method": "Plane-wave PAW DFT in our DFT code. rev-vdW-DF2 made the structures and vibrations, from starts that learned potentials proposed, and r²SCAN+rVV10, optB88-vdW and RPBE are single points on those structures. optB88-vdW is close kin to rev-vdW-DF2, so their agreement shows little. RPBE has no dispersion, so it binds large fragments too weakly, to the slab and to each other. A star marks what is adsorbed. Energies are electronic, with no zero-point energy unless they say so. PET-MAD ran with D3 dispersion. The slab is Mo66, with its lowest 30 atoms held, in a cell of 1.11 nm² by 25 Å, with a dipole correction. Its k-mesh is 2×2 shifted for structures and 3×3 for energies, which are extrapolated from a Gaussian smearing of 0.2 eV. Each energy had a search for lower electronic states. rev-vdW-DF2's also tested for a magnet, and the other methods have spin only where it found one. In a bond or a structure the slab's atoms are marked (s) and the layer's (l), and z is from the slab's highest atom under the layer alone. Atoms count as bonded within 1.22 times the sum of their covalent radii plus 0.1 Å, and hollows of different stacking aren't told apart. Wavenumbers are with the slab held still, so by the reduced mass the stretch of a bond to one of its atoms is too low, by up to about half where that atom is much the lighter. The layer is held still too, so the stretch of a heavy atom's bond to one of its light atoms can be several times too low. The layer's copies are spectators, and whatever the equation names is added to them. Every structure has that same count, which stay whole on the slab but are arranged anew, and its energy is taken against the layer alone, as its own search arranged it, which needn't be the lowest way. What is added can squeeze the spectators into the rest of a small cell, which can cost more than on a wide face at this coverage. Only a metal atom that is added, bare or in a complex, may bond to spectators, and not if one of its ligands is their like. Any other bond to one counts as another species, and so as another step. Whether such a layer would form, or last at a process's temperature, isn't tested here. Each reactant and product is at its lowest found, in a cell of its own with the whole layer. But MoO2Br2* was sought by landing the free molecule, so a lower form may lie behind a barrier. A path may pass through such a form, and the values still count from the given one.", "the_layer_alone_in_rev-vdW-DF2": {"copies_by_their_bonds": {"H to 3 Mo": 6, "H to 2 Mo": 6}}, "search": "The learned potential PET-MAD began 36 scans and 80 guesses with the bonds half made, and refined the lowest. DFT tried 2 of its lowest paths, and a lower one may exist. Moves between sites, of the spectators too, are taken to be faster than the step.", "known_errors": ["Against 15 barriers of small molecules on Ru, Rh, Ir and NiAl, derived from measurements (three are those of functionals that match molecular beams, one of them RPBE), the mean absolute error was 0.41 eV (46% of the mean size) in rev-vdW-DF2, 0.50 (55%) in r²SCAN+rVV10, 0.35 (39%) in optB88-vdW and 0.16 (18%) in RPBE. On average rev-vdW-DF2 put the 7 from the gas 0.56 eV (77%) too low, the 5 splittings on the surface 0.29 eV (31%) too low and the 3 recombinations 0.28 eV (22%) too high. In rev-vdW-DF2, 29 differences between them of over 0.2 eV (0.87 on average) were 58% off, and 86% had the right sign. So rev-vdW-DF2 missed our pass mark (0.2 eV and 25%, with differences under 50% off and 85% right in sign). RPBE met it. Trends between faces are barely tested. No measured case had a halogen, a precursor or a large ligand, or was on Mo or a silicide.", "In all 26 whole reactions that were checked against tabulated enthalpies (of metal halides, carbonyls and RuO₄), all four methods put the way from the gaseous precursor to the film too far uphill, by a mean 1.6 to 1.9 eV a molecule (47% to 57% of the mean size). Their spread doesn't show this error, and how it's shared among the steps is unknown.", "That check is of clean faces. Among spectators only two values were checked, water's binding among O on Ru and CO's barrier to burning among O on Rh (with 0.44 of a layer, against the measured 0.5), and the mean absolute error was 0.18 eV (20% of the mean size) in rev-vdW-DF2, 0.33 (37%) in r²SCAN+rVV10, 0.18 (21%) in optB88-vdW and 0.27 (30%) in RPBE. These are too few for a pass.", "A lower arrangement may exist. A fragment that is no step's reactant has seldom had such a start.", "Of 161 random states and tops on covered faces, a search twice as long from another seed found one lower by over 0.1 eV for 29 (18%), by 1.12 eV at most, and only a higher one for 25. It found one for 1 of the 2 that had none.", "In 14 random cases with no spin in the narrower cells, VASP's r²SCAN+rVV10 gave the saddles' heights over their two ends within 0.008 eV of this program's on average (1.0% of their mean size), and 0.04 eV at worst."], "outcome": "On the lowest proposed path DFT couldn't converge this step's saddle, so the barrier is only an estimate, which may be too high or too low. The top is no stationary point: DFT relaxed it with its reacting coordinates held where PET-MAD's path was highest, and with springs on any other bond within the adsorbate that was about to part. ", "in_rev-vdW-DF2": {"apart": {"MoO2Br2*": "Mo to 6 Mo; Br to 1 Mo; Br to 2 Mo; O to 2 Mo; O to 3 Mo", "H*": "H to 3 Mo"}, "at_the_top": {"bonds_to_the_slab_Å": {"Mo1–Mo(s)": [2.44, 2.47, 2.74, 2.89, 3.23], "Br2–Mo(s)": [2.73, 2.97, 2.99], "Br3–Mo(s)": [2.85], "O4–Mo(s)": [2.03, 2.14], "O5–Mo(s)": [2.07, 2.11, 2.22]}, "own_bonds_Å": {"Mo1–Br2": 2.8, "Mo1–O4": 1.99, "Mo1–O5": 2.04, "Br3–H6": 1.46}, "bader_charge_e": -1.97, "bader_charges_e": {"Mo1": 0.8, "Br2": -0.51, "Br3": -0.17, "O4": -1.06, "O5": -1.13, "H6": 0.09}, "work_function_eV": {"the_layer_alone": 5.1, "with_it": 4.67}, "wavenumbers_cm-1": "382i 347i 32 56 59 72 79 116 143 180 213 292 310 405 422 537 552 2014", "to_the_nearest_spectators_Å": ["O5–H(l) 2.62", "O4–H(l) 2.62", "O5–H(l) 2.74"], "structure_Å": "Mo1 0.00 0.00 0.64; Br2 2.51 0.68 1.68; Br3 -3.76 1.00 2.89; O4 -0.21 -1.82 1.42; O5 -0.44 1.96 0.26; H6 -2.70 0.25 2.23; Mo(s) 0.38 -0.63 -1.69; Mo(s) -1.63 1.17 -1.44; Mo(s) 1.39 1.87 -0.80; Mo(s) 0.34 -3.14 -0.01; Mo(s) -1.89 -1.51 0.13; Mo(s) 3.36 -0.01 -0.82; Mo(s) 4.21 2.40 -0.08; Mo(s) -3.66 0.44 0.09; Mo(s) -0.59 3.75 -0.75; H(l) 0.48 4.34 0.83; H(l) -2.41 -3.14 0.91; H(l) -2.42 3.83 -0.04"}}, "doubts": ["Some of these results are doubtful; see the notes after them."], "notes_on_the_results": {"doubts": ["On PET-MAD 14 of 56 starts of MoO2Br2* broke up, so it may split where it reaches the slab, as most of those starts put it in a ready hole in the layer. Its state is only the lowest that stayed whole.", "In MoO2Br2* one Mo–Br bond is 3.13 Å, against another's 2.63, so that ligand has nearly left.", "In rev-vdW-DF2 1 of 5 starts of MoO2Br2* on the clean face didn't stay as they were. The lowest of those became MoO2Br* + Br*, 0.12 eV below the given state, which may be short-lived.", "On PET-MAD 83 of 112 starts of MoO2Br2* on the clean face broke up, so it may split as it lands. Its state is only the lowest that stayed whole."]}, "run_times": ["a search for a fragment's layers with the learned potential PET-MAD (92 atoms): 1,230 s on 16 vCPUs (AMD EPYC).", "anneals by molecular dynamics, and relaxations with a learned potential, and not DFT (78 atoms): 112 s on one shared H100.", "relaxations with a learned potential, and not DFT (78 atoms): 1 s on one shared H100.", "rev-vdW-DF2 relaxation of a slab in our DFT code, 5 runs (78 atoms): 66 to 96 s each on 16 vCPUs (AMD EPYC, Intel Xeon).", "rev-vdW-DF2 single point on a slab in our DFT code, with a search for lower electronic states, 4 runs (78 to 84 atoms): 27 to 727 s each on 16 vCPUs (AMD EPYC, Intel Xeon).", "a search for a fragment's poses with the learned potential PET-MAD (71 atoms): 907 s on 16 vCPUs (Intel Xeon).", "a search for a step's saddles with the learned potential PET-MAD, 2 runs (72 to 84 atoms): 1,690 to 1,860 s each on 16 vCPUs (AMD EPYC, Intel Xeon).", "a search for a fragment's poses among spectators with the learned potential PET-MAD (83 atoms): 782 s on 16 vCPUs (Intel Xeon).", "rev-vdW-DF2 search for a saddle and its ends in our DFT code, with the learned potential PET-MAD choosing the steps (84 atoms): 986 s on 16 vCPUs (Intel Xeon).", "r²SCAN+rVV10 single point on a slab in our DFT code, with a search for lower electronic states, 2 runs (78 to 84 atoms): 158 to 277 s each on 16 vCPUs (AMD EPYC).", "optB88-vdW single point on a slab in our DFT code, with a search for lower electronic states, 2 runs (78 to 84 atoms): 53 to 199 s each on 16 vCPUs (AMD EPYC, Intel Xeon).", "RPBE single point on a slab in our DFT code, with a search for lower electronic states, 2 runs (78 to 84 atoms): 50 to 73 s each on 16 vCPUs (AMD EPYC, Intel Xeon).", "rev-vdW-DF2 force constants of an adsorbate by finite differences in our DFT code (84 atoms): 1,042 s on 16 vCPUs (Intel Xeon)."]}